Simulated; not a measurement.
{"step": "cyclo[C(CH3)(SiH)CHCHCHCH]* → (MeCp)* + SiH*", "abbreviations": {"MeCp": "methylcyclopentadienyl, C6H7"}, "face": "HfSi(210)", "about": "Part of a network of reactions for the thermal atomic layer deposition of HfSi on itself. The slab was cut from the crystal at rev-vdW-DF2's lattice (a = 6.878, b = 3.778, c = 5.234 Å), and is 6.0 Å thick, with its lowest 42% of atoms held and Si outermost. In rev-vdW-DF2 it had the lowest surface energy of 39 endings of 9 low-index faces that aren't polar, each in its smallest cell, at chemical potentials midway between those of the film's equilibria with its two neighbouring solids. In rev-vdW-DF2's tests of this slab with Cl, CO and an adatom, a finer k-mesh than the energies' moved an energy of adsorption by up to 0.004 eV (0.2%), a wider cell (where the site was the same) by 0.009 eV (0.5%), and more held layers by 0.07 eV (4.1%), where the percentages are of those energies' mean size.", "method": "Plane-wave PAW DFT in our DFT code. rev-vdW-DF2 made the structures and vibrations, from starts that learned potentials proposed, and r²SCAN+rVV10, optB88-vdW and RPBE are single points on those structures. optB88-vdW is close kin to rev-vdW-DF2, so their agreement shows little, and RPBE has no dispersion, so it binds large fragments too weakly. A star marks what is adsorbed. Each fragment is alone in its cell on a clean face, where a film that grows is crowded and rough. Energies are electronic, with no zero-point energy unless they say so. The slab is Hf24Si24, with its lowest 20 atoms held, in a cell of 1.07 nm² by 25 Å, with a dipole correction. Its k-mesh is 2×2 shifted for structures and 3×3 for energies, which are extrapolated from a Gaussian smearing of 0.2 eV. Each energy had a search for lower electronic states. rev-vdW-DF2's also tested for a magnet, and the other methods have spin only where it found one. Wavenumbers are with the slab held still, so by the reduced mass the stretch of a bond to one of its atoms is too low, by up to about half where that atom is much the lighter. Reactants and products are each at their lowest found, and apart, from runs that aren't among those timed here. Atoms count as bonded within 1.22 times the sum of their covalent radii plus 0.1 Å, and hollows of different stacking aren't told apart.", "search": "The learned potential PET-MAD began 18 scans and 40 guesses with the bonds half made, and refined the lowest, which it also tried at 24 other places. Another learned potential climbed from 32 copies of the lowest tops. DFT tried 3 of the lowest paths, and a lower one may exist. Moves between sites and conformers are taken to be faster than the step. One calculator jumped between all these structures, which is the likely cause of any warning on its trajectory's energy.", "known_errors": ["Against 15 barriers of small molecules on Ru, Rh, Ir and NiAl, derived from measurements (three are those of functionals that match molecular beams, one of them RPBE), the mean absolute error was 0.41 eV (46% of the mean size) in rev-vdW-DF2, 0.50 (55%) in r²SCAN+rVV10, 0.35 (39%) in optB88-vdW and 0.16 (18%) in RPBE. On average rev-vdW-DF2 put the 7 from the gas 0.56 eV (77%) too low, the 5 splittings on the surface 0.29 eV (31%) too low and the 3 recombinations 0.28 eV (22%) too high. In rev-vdW-DF2, 29 differences between them of over 0.2 eV (0.87 on average) were 58% off, and 86% had the right sign. So rev-vdW-DF2 missed our pass mark (0.2 eV and 25%, with differences under 50% off and 85% right in sign). RPBE met it. Trends between faces are barely tested. No measured case had a halogen, a precursor or a large ligand, or was on Mo or a silicide.", "A random 162 steps were searched again on PET-MAD alone, about three times as hard and from another seed. In rev-vdW-DF2 its top was over 0.1 eV lower (about 14% of a typical barrier) in 24, and that much higher in 11. Only 10 of the lower ones were converged saddles that lead to the products, and those were at most 0.5 eV lower.", "As a test of the program alone, VASP made r²SCAN+rVV10 single points on the same structures for 1099 steps of smaller fragments without spin. Its barriers differed from our DFT code's by a mean 0.004 eV (0.6% of their mean size), and by at most 0.03."], "outcome": "The top is a saddle that was converged on DFT's forces, with a negative curvature along its mode. DFT relaxations from its two sides gave the structures before and after it. Those could stop at 0.05 eV/Å, so either may be a shelf and no true minimum.", "top_above_the_reactants_eV": {"rev-vdW-DF2": 0.55, "r²SCAN+rVV10": 0.65, "optB88-vdW": 0.53, "RPBE": 0.58, "range": "0.12 eV, 21% of their mean size (0.12 eV without RPBE)"}, "reaction_energy_eV": {"rev-vdW-DF2": -0.59, "r²SCAN+rVV10": -0.51, "optB88-vdW": -0.61, "RPBE": -0.45, "range": "0.16 eV, 30% of their mean size (0.10 eV without RPBE)", "signs": "agree"}, "rates": {"about": "By transition-state theory, at kT/h over the highest in free energy of the top and the two sides, with no tunnelling, diffusion or count of equivalent paths. Where two fragments meet, a constant is per site, and is to be multiplied by both coverages. The adsorbate's atoms vibrate harmonically on a rigid slab, with imaginary modes and those under 50 cm⁻¹ raised to that, which understates the entropy of what is loosely bound.", "°C": [200, 300, 400], "forward": {"rev-vdW-DF2_zero_point_change_to_the_top_eV": -0.05, "rev-vdW-DF2_prefactor_over_the_top_at_300_°C_per_s": "9.8e+12", "log10_rate_constant_per_s": {"rev-vdW-DF2": [7.6, 8.6, 9.3], "r²SCAN+rVV10": [6.5, 7.7, 8.5], "optB88-vdW": [7.8, 8.8, 9.4], "RPBE": [7.2, 8.3, 9.0], "range": [1.3, 1.1, 0.9], "range_without_RPBE": [1.3, 1.1, 0.9]}}, "backward": {"rev-vdW-DF2_zero_point_change_to_the_top_eV": -0.07, "rev-vdW-DF2_prefactor_over_the_top_at_300_°C_per_s": "9.0e+12", "log10_rate_constant_per_s": {"rev-vdW-DF2": [1.5, 3.5, 5.0], "r²SCAN+rVV10": [1.3, 3.4, 4.8], "optB88-vdW": [1.5, 3.6, 5.0], "RPBE": [2.6, 4.4, 5.8], "range": [1.3, 1.0, 1.0], "range_without_RPBE": [0.2, 0.2, 0.2]}}}, "in_rev-vdW-DF2": {"apart": {"cyclo[C(CH3)(SiH)CHCHCHCH]*": "Si to 2 Hf and 1 Si; H to 1 Hf; C to 1 Hf (×2)", "(MeCp)*": "C to 1 Hf (×5)", "SiH*": "Si to 2 Hf and 1 Si; H to 1 Hf"}, "along_the_path": {"before": {"eV_against_the_top_on_the_structures_mesh": -0.28, "parting_C5–Si6_Å": 2.04, "bonded": "Si to 2 Hf and 1 Si; H to 1 Hf; C to 1 Hf"}, "top": {"eV_against_the_top_on_the_structures_mesh": 0.0, "parting_C5–Si6_Å": 2.76, "bonded": "Si to 2 Hf and 1 Si; H to 1 Hf; C to 1 Hf"}, "after": {"eV_against_the_top_on_the_structures_mesh": -1.06, "parting_C5–Si6_Å": 4.3, "bonded": "C to 1 Hf (×5); Si to 2 Hf and 1 Si; H to 1 Hf"}}, "at_the_top": {"bonds_to_the_slab_Å": {"Si6–Si(s)": [2.38], "Si6–Hf(s)": [2.65, 2.85], "H7–Hf(s)": [2.17], "C12–Hf(s)": [2.47]}, "own_bonds_Å": {"C1–C5": 1.51, "Si6–H7": 1.58, "C5–C8": 1.44, "C8–C10": 1.39, "C10–C12": 1.44, "C5–C14": 1.43, "C12–C14": 1.42}, "bader_charge_e": -0.73, "bader_charges_e": {"C1": 0.03, "C5": -0.09, "Si6": 0.35, "C8": -0.06, "C10": -0.07, "C12": -0.27, "C14": -0.11}, "work_function_eV": {"clean": 4.4, "with_it": 4.33}, "d_band_centre_of_the_bonded_atoms_when_clean_eV": 1.4, "largest_move_of_a_slab_atom_Å": 0.19, "wavenumbers_cm-1": "81i 36 65 104 110 159 195 205 220 250 289 320 471 572 574 624 668 710 771 819 829 853 902 954 1000 1012 1017 1052 1209 1229 1297 1339 1361 1408 1427 1433 1449 1684 2922 2971 2985 3006 3105 3109 3126", "structure_Å": "C1 0.00 0.00 3.95; H2 0.51 0.38 4.85; H3 -0.84 -0.62 4.29; H4 0.71 -0.65 3.41; C5 -0.46 1.15 3.09; Si6 -1.84 -0.64 1.50; H7 -0.55 -1.52 1.35; C8 -1.72 1.84 3.19; H9 -2.62 1.43 3.65; C10 -1.60 3.09 2.60; H11 -2.38 3.85 2.51; C12 -0.24 3.26 2.16; H13 0.25 4.23 2.01; C14 0.45 2.06 2.46; H15 1.53 1.91 2.41; Hf(s) -0.60 -1.73 -0.81; Hf(s) -3.65 -0.36 -0.41; Si(s) -1.32 1.00 -0.14; Hf(s) 0.31 3.15 -0.25"}}, "run_times": ["a search for a fragment's poses with the learned potential PET-MAD (63 atoms): 715 s on 16 vCPUs (Intel Xeon).", "a search for a step's saddles with the learned potential PET-MAD (63 atoms): 1,289 s on 16 vCPUs (AMD EPYC).", "rev-vdW-DF2 search for a saddle and its ends in our DFT code, with the learned potential PET-MAD choosing the steps, 3 runs (63 atoms): 506 to 6,498 s each on 16 vCPUs (AMD EPYC, Intel Xeon).", "rev-vdW-DF2 relaxation of a slab in our DFT code (48 atoms): 69 s on 16 vCPUs (Intel Xeon).", "rev-vdW-DF2 single point on a slab in our DFT code, with a search for lower electronic states, 3 runs (48 to 63 atoms): 46 to 403 s each on 16 vCPUs (AMD EPYC, Intel Xeon).", "r²SCAN+rVV10 single point on a slab in our DFT code, with a search for lower electronic states, 2 runs (48 to 63 atoms): 94 to 258 s each on 16 vCPUs (AMD EPYC, Intel Xeon).", "optB88-vdW single point on a slab in our DFT code, with a search for lower electronic states, 2 runs (48 to 63 atoms): 49 to 55 s each on 16 vCPUs (AMD EPYC, Intel Xeon).", "RPBE single point on a slab in our DFT code, with a search for lower electronic states, 2 runs (48 to 63 atoms): 33 to 62 s each on 16 vCPUs (AMD EPYC, Intel Xeon).", "searches for saddles and their ends with a learned potential, and not DFT (63 atoms): 29 s on one shared H100.", "rev-vdW-DF2 relaxation of a held top in our DFT code, with the learned potential PET-MAD choosing the steps (63 atoms): 55 s on 16 vCPUs (AMD EPYC).", "rev-vdW-DF2 force constants of an adsorbate by finite differences in our DFT code, 3 runs (63 atoms): 500 to 811 s each on 16 vCPUs (AMD EPYC, Intel Xeon)."]}